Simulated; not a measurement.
{"formula": "La2NiMnO6", "space_group": "P2_1/c", "property": "refractive index and optical absorption", "method": {"name": "r²SCAN+U by independent particles, moved to HSE06's gap, without excitons, local fields, phonons or spin–orbit coupling", "program": "dft", "known_error": "We have no test on magnets, and in our tests on 54 other crystals with direct gaps over 1.2 eV, it missed the refractive index measured below the gap by 3% on average."}, "notes": ["In a magnet one shift for all transitions is crude, and those within an ion's own shell, which colour many such crystals, are missing. r²SCAN+U misplaces the f levels of La, so the transitions from or to them are unreliable.", "The onsets share the error of HSE06's gap. In our tests on 44 magnetic insulators of 3d metals, HSE06 missed the measured gap, mostly an edge of absorption, by 0.7 eV on average, and was usually too wide.", "Coordinates of k are in the reciprocal axes of the conventional cell.", "The remaining notes are on the crystal's structure and ground state.", "In our tests on oxides, the gap in r²SCAN with a U missed measured ones by 0.5 eV on average, and was about as often too wide as too narrow.", "r²SCAN+U can choose the wrong magnetic order, or give one to a crystal that really has none."], "values": {"refractive_index_at_long_wavelengths": 2.38, "electronic_permittivity": 5.64, "refractive_index_at_589_nm": 2.52, "refractive_index_at_589_nm_by_polarisation": {"nearly perpendicular to the ab plane": 2.5, "along b": 2.51, "at 6° from a": 2.54}, "birefringence_at_long_wavelengths": 0.03, "birefringence_at_589_nm": 0.035, "abbe_number": 11, "onset_of_direct_absorption_at_1_per_μm_eV": 3.35, "onset_above_band_gap_eV": 0.66, "onset_of_direct_absorption_at_10_per_μm_eV": 3.4, "direct_absorption_at_589_nm_per_μm": 0, "efficiency_of_an_ideal_solar_cell_0.5_μm_thick_by_direct_absorption_percent": 1.5}, "structure": {"cell": {"a": 5.51, "b": 5.472, "c": 9.492, "beta": 125.33}, "sites": [["La", "4e", 0.2546, 0.0223, 0.7498], ["Ni", "2a", 0, 0, 0], ["Mn", "2d", 0.5, 0, 0.5], ["O", "4e", 0.1911, 0.0081, 0.2585], ["O", "4e", 0.2708, 0.7181, 0.036], ["O", "4e", 0.3199, 0.2324, 0.0362]], "relaxed_in": "r²SCAN+U (U = 2.4 eV on Ni and 1.7 eV on Mn)", "starting_structure": "a calculated one from the Materials Project"}, "measured": ["The measured optical gap is 1.42 eV, assuming direct allowed transitions, at an unstated temperature, from a Tauc plot of absorption, on a polycrystal, taken here to be of the form with space group P2_1/c (Nasir et al., arXiv:1808.00170, 2018).", "A measured optical gap includes the effect of vibrations, which usually narrow it, by as much as 1 eV in the widest gaps. The exciton's binding lowers it too, and only some calculations include that. It can lie above a calculated one where the gap is indirect or forbidden, or where it is read from a Tauc plot, which depends on the kind of transition that is assumed."], "ground_state": {"method": "r²SCAN+U", "program": "dft", "energy_above_hull_meV_per_atom": 0, "magnetic_order": "ferromagnetic"}, "notes_on_the_results": {"notes": ["Every transition is moved up by 0.99 eV, which makes the least direct gap 3.34 eV, as in HSE06. The band gap in HSE06 is 2.69 eV, and without phonons nothing is absorbed between the two.", "The transition across r²SCAN+U's least direct gap, at the zone-boundary point k = (0.5, 0, 0), is weak: its Kane energy 2|p|²/m is 0.91 eV, as a mean over polarisations. That is summed over the 2 transitions within about 0.03 eV of the lowest. The first transition at that point whose mean Kane energy is 1 eV or more lies 0.09 eV higher. But absorption is strong just above that gap, so the transition across the least direct gap doesn't describe the edge.", "The polarisations' onsets lie close together: their spread, from where one reaches 1 per μm to where all do, is 0.02 eV.", "Up to 10 eV, the mean ε₂, smoothed, has peaks of 7.7 at 3.5 eV, 4.2 at 5.5 eV and 4.4 at 7.4 eV.", "Sunlight (AM1.5G) offers 4.1 mA/cm² above the band gap of 2.69 eV, of which a film 500 nm thick on a mirror, with no reflection at its front, absorbs 0.7 by direct transitions. With only the radiative loss of a perfect absorber with that gap, a film's efficiency would be 1.5%. With so indirect a gap a real film also absorbs with a phonon's help, as silicon does, and could be far more efficient."]}, "run_times": {"this_property": ["HSE06 single point with band energies (20 atoms, 32 k-points, bands at 3 k-points, spin-polarised): 54 s on 16 vCPUs (AMD EPYC).", "r²SCAN+U single point with independent-particle optics, 2 runs (20 atoms, 200 k-points, spin-polarised): 44 s (1 k-point for the optics, 96 empty bands) and 20 min (122 empty bands) on 16 vCPUs (AMD EPYC).", "Together these used 5.9 vCPU-hours."]}}